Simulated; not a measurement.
{"formula": "Li3Ce2AgS6", "space_group": "C2/m", "property": "spin–orbit splittings at the band edges", "method": {"name": "r²SCAN with spin–orbit coupling", "program": "dft", "known_error": "In our tests on 11 semiconductors with no atom heavier than tellurium, r²SCAN's split-off energies were typically 5% under the measured ones (in Carrier and Wei, arXiv:cond-mat/0403409), while its gaps are usually too narrow, and its spin splittings have had only one test against measurement (Sakano et al., arXiv:1205.3005)."}, "notes": ["The bands, and so the gap, were made self-consistent with spin–orbit coupling, with no atom moved.", "The crystal has an inversion, which with time reversal keeps every level twofold, so no band's spins are split.", "Coordinates of k are in the reciprocal axes of the conventional cell.", "The remaining notes are on the crystal's structure and ground state.", "r²SCAN leaves the 4f electron of trivalent Ce at the Fermi level, which can make an insulator a metal. A partly filled 4f shell has several states in r²SCAN, and a calculation can end in one that is up to 0.1 eV per atom above the lowest.", "r²SCAN puts Cu's and Ag's filled d levels too high, so such a compound's gap is typically 0.6 to 1.1 eV too narrow, and can close."], "caution": "Some of these results are doubtful; see the notes after them.", "structure": {"cell": {"a": 16.544, "b": 3.998, "c": 7.593, "beta": 104.33}, "sites": [["Li", "2a", 0, 0, 0], ["Li", "4i", 0.3377, 0, 0.678], ["Ag", "2c", 0, 0, 0.5], ["Ce", "4i", 0.3461, 0, 0.1936], ["S", "4i", 0.1687, 0, 0.0693], ["S", "4i", 0.1708, 0, 0.5767], ["S", "4i", 0.4943, 0, 0.7541]], "relaxed_in": "r²SCAN", "starting_structure": "a calculated one from the Alexandria database"}, "values": {"r²SCAN_gap_without_the_coupling_eV": 0.36, "r²SCAN_gap_with_the_coupling_eV": 0.24, "valence_top_at": "zone-boundary point k = (0.5, 0.5, 0)", "conduction_bottom_at": "zone-boundary point k = (0.5, 0.5, 0)", "valence_spin_splitting_meV": 0, "valence_spin_splitting_coefficient_α_eV_Å": 0, "conduction_spin_splitting_meV": 0, "conduction_spin_splitting_coefficient_α_eV_Å": 0}, "ground_state": {"method": "r²SCAN", "program": "dft", "energy_above_hull_meV_per_atom": 37, "magnetic_order": "none"}, "notes_on_the_results": {"notes": ["In so narrow a gap the coupling may have inverted the bands, which this calculation doesn't check.", "Without the coupling, neither edge is a threefold level that lies clear of the other bands, so no split-off energy is given.", "The remaining notes are on the crystal's structure and ground state.", "Its Ce comes out tetravalent, with no moment, which is doubtful in a compound without N, O, F or Cl: in our tests Ce was trivalent in all 30 such compounds that had a gap and a measured structure, though most of their formulas ask for that. So the real crystal, if it exists, may have moments on Ce, and then a narrower gap or none, whatever the method's usual error."]}, "run_times": {"this_property": ["r²SCAN+SOC single point with band energies (12 atoms, 80 k-points, with a search for the band edges over many further k-points): 17 s on 16 vCPUs (AMD EPYC)."]}}